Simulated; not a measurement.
{"formula": "C7H10ClN3O3S", "space_group": "P-1", "property": "refractive index and optical absorption", "method": {"name": "r²SCAN+rVV10 by independent particles, moved to HSE06's gap, without excitons, local fields, phonons or spin–orbit coupling", "program": "dft", "known_error": "In our tests on three crystals of molecules or rare-gas atoms the refractive index was 6 to 9% too high, partly because their relaxed cells are denser than the measured ones."}, "notes": ["Local fields, which are strong in a molecule or a molecular ion, would lower the index most along its bonds, and can halve the birefringence, though they hardly changed a carbonate's.", "The onsets rest on HSE06's gap, which is too narrow in such crystals, and leave out excitons, which lower a real edge and so take back much of that error, or reverse it. In our two tests, that gap lay 0.3 and 0.4 eV above the measured edge of absorption.", "Coordinates of k are in the reciprocal axes of the conventional cell.", "The remaining notes are on the crystal's structure and ground state.", "In a crystal of molecules, the gap in r²SCAN+rVV10 was typically 35 to 45% narrower than by G₀W₀ in our tests."], "structure": {"cell": {"a": 7.046, "b": 7.288, "c": 11.307, "alpha": 79.75, "beta": 83.71, "gamma": 64.8}, "sites": [["C", "2i", 0.0327, 0.2668, 0.3869], ["C", "2i", 0.2172, 0.0853, 0.0517], ["C", "2i", 0.2339, 0.1433, 0.9285], ["C", "2i", 0.2518, 0.884, 0.0965], ["C", "2i", 0.2918, -0.0001, 0.8494], ["C", "2i", 0.3054, 0.7409, 0.0186], ["C", "2i", 0.3278, 0.7981, 0.896], ["H", "2i", 0.0395, 0.9844, 0.3834], ["H", "2i", 0.0747, 0.5288, 0.3742], ["H", "2i", 0.1747, 0.1991, 0.1113], ["H", "2i", 0.2498, 0.4855, 0.6142], ["H", "2i", 0.2607, 0.7211, 0.6071], ["H", "2i", 0.2352, 0.8403, 0.1924], ["H", "2i", 0.2847, -0.0093, 0.3763], ["H", "2i", 0.3059, 0.3004, 0.372], ["H", "2i", 0.3281, 0.5847, 0.0528], ["H", "2i", 0.3707, 0.6874, 0.8344], ["O", "2i", 0.0854, 0.1845, 0.6558], ["O", "2i", 0.402, 0.8715, 0.643], ["O", "2i", 0.4293, 0.1864, 0.6615], ["N", "2i", 0.1259, 0.066, 0.3832], ["N", "2i", 0.1472, 0.374, 0.3787], ["N", "2i", 0.176, 0.641, 0.599], ["S", "2i", 0.304, 0.0671, 0.6903], ["Cl", "2i", 0.1751, 0.3989, 0.8767]], "relaxed_in": "r²SCAN+rVV10", "starting_structure": "a measured one from the Crystallography Open Database"}, "values": {"refractive_index_at_long_wavelengths": 1.7, "electronic_permittivity": 2.88, "refractive_index_at_589_nm": 1.73, "refractive_index_at_589_nm_by_polarisation": {"at 15° from a": 1.59, "at 14° from c": 1.74, "at 17° from b": 1.85}, "birefringence_at_long_wavelengths": 0.234, "birefringence_at_589_nm": 0.262, "abbe_number": 29, "onset_of_direct_absorption_at_1_per_μm_eV": 4.89, "onset_above_band_gap_eV": 0.14, "onset_of_direct_absorption_at_10_per_μm_eV": 5.06, "direct_absorption_at_589_nm_per_μm": 0, "efficiency_of_an_ideal_solar_cell_0.5_μm_thick_by_direct_absorption_percent": 0.0}, "ground_state": {"method": "r²SCAN+rVV10", "program": "dft", "energy_above_hull_meV_per_atom": 191, "magnetic_order": "none"}, "notes_on_the_results": {"notes": ["Every transition is moved up by 0.79 eV, which makes the least direct gap 4.89 eV, as in HSE06. The band gap in HSE06 is 4.75 eV, and without phonons nothing is absorbed between the two.", "The transition across r²SCAN+rVV10's least direct gap, at a point near k = (0.39, 0.1, 0.25), is weak: its Kane energy 2|p|²/m is 0.21 eV, as a mean over polarisations. The first transition at that point whose mean Kane energy is 1 eV or more lies 0.58 eV higher.", "Some polarisation reaches 1 per μm at 4.89 eV, and at 5.40 eV all of them do, a spread of 0.51 eV. The first polarisation lies at 36° from b and the last at 12° from a, 82° apart.", "Up to 12 eV, the mean ε₂, smoothed by 0.1 eV, has peaks of 5.7 at 5.8 eV, 2.7 at 7.5 eV and 1.7 at 9.9 eV."]}, "run_times": {"this_property": ["HSE06 single point with band energies (50 atoms, 12 k-points, bands at 7 k-points): 67 s on 16 vCPUs (Intel Xeon).", "r²SCAN+rVV10 single point with independent-particle optics (50 atoms, 40 k-points, 208 bands, k·p interpolation between the k-points): 40 s on 16 vCPUs (Intel Xeon).", "r²SCAN+rVV10 single point with independent-particle optics (50 atoms, 40 k-points, 1 k-point for the optics, 77 empty bands): 32 s on 16 vCPUs (Intel Xeon).", "Together these used 37 vCPU-minutes."]}}